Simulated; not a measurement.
{"formula": "Hg4TeSe3", "space_group": "Pmn2_1", "property": "surface energy and work function", "of": {"face": "(0 1 0)", "termination": "HgTe, with HgSe at 0.14 Å beneath it as cut"}, "method": {"name": "r²SCAN+rVV10 on a slab", "program": "dft", "known_error": "In our r²SCAN tests, work functions were 0.2 eV too low on average and up to 0.7 (37 faces of 16 crystals), and five elements' mean surface energies within 21% of measurement; compounds' are untested."}, "notes": ["The surface stress is rough: in our test on one face of a metal, it went from 0.8 to 1.9 N/m with the mesh and the thickness.", "The cut breaks 3.1 Hg–Se (2.66 Å) and 3.1 Hg–Te (2.81 Å) bonds per nm², for the two new faces together.", "The slab is bare and stoichiometric. A learned potential (PET-OMat) chose its cut and starting positions, from which r²SCAN+rVV10 relaxed it. A reconstruction may have been missed, and no other thickness was tried.", "The values leave out spin–orbit coupling.", "The remaining notes are on the crystal's structure and ground state.", "The ground state's band edges weren't searched for again with spin–orbit coupling, so its gap with that may be too wide. The ground state's two gaps alone don't show whether spin–orbit coupling has inverted the bands."], "caution": "Some of these results are doubtful; see the notes after them.", "structure": {"cell": {"a": 8.812, "b": 7.63, "c": 7.231}, "sites": [["Hg", "2a", 0, 0.1567, 0], ["Hg", "2a", 0, 0.8169, 0.4821], ["Hg", "4b", 0.2425, 0.661, 0.9761], ["Te", "2a", 0, 0.1645, 0.6102], ["Se", "2a", 0, 0.825, 0.1116], ["Se", "4b", 0.2473, 0.3343, 0.1078]], "relaxed_in": "r²SCAN+rVV10", "starting_structure": "a calculated one from the Alexandria database", "slab": {"atoms": 32, "thickness_A": 15.3, "surface_cell": {"a": 7.23, "b": 8.81, "gamma": 90.0}}}, "values": {"surface_energy_J_per_m2": 0.24, "work_function_eV": null, "tensile_surface_stress_averaged_over_directions_N_per_m": 0.5, "outer_atoms_move_out_from_slab_middle_A": {"Te": 0.34, "Hg": -0.73}}, "ground_state": {"method": "r²SCAN+rVV10", "program": "dft", "energy_above_hull_meV_per_atom": 27, "magnetic_order": "none"}, "notes_on_the_results": {"notes": ["The crystal has next to no gap, but the slab has one of 0.30 eV, and its Fermi level is taken at the middle of that. So its levels are unreliable, and aren't given as values.", "The atoms of so soft a crystal can stay where the learned potential left them, with forces under the limit, so the outer atoms' moves are unsure.", "Another cut of this face, which the learned potential puts about as low or lower, wasn't calculated to the end or failed a check.", "The remaining notes are on the crystal's structure and ground state.", "The ground state's bands, in r²SCAN+rVV10, touch or overlap only slightly, and that functional can close a real gap."]}, "run_times": {"this_property": ["The learned potential PET-OMat, first guess at the structure, which DFT may not use (16 atoms): 13 s on 4 vCPUs (AMD EPYC).", "The learned potential PET-OMat, screening and relaxations of candidate slabs, 4 runs (at most 112 atoms): from 57 s (1 face) to 6.2 min (13 faces) on 16 vCPUs (AMD EPYC), summing to 9.6 min.", "r²SCAN+rVV10 relaxation in a fixed cell, 4 runs (32 atoms, cell with vacuum): from 73 s (25 k-points, 6 steps) to 3.5 min (25 k-points, 11 steps) on 16 vCPUs, summing to 8.7 min.", "r²SCAN+rVV10 relaxation in a fixed cell (32 atoms, 25 k-points, cell with vacuum, 12 steps): 12 s on one H100 GPU.", "r²SCAN+rVV10 single point, 5 runs: from 36 s (16 atoms, 504 k-points) to 1.9 min (32 atoms, 56 k-points, cell with vacuum) on 16 vCPUs (AMD EPYC), summing to 6.3 min.", "r²SCAN+rVV10 single point (32 atoms, 40 k-points, cell with vacuum): 6.0 min on 4 vCPUs (Intel Xeon 6975P-C).", "r²SCAN+rVV10 single point, 2 runs (32 atoms, cell with vacuum): 5 s (56 k-points) and 6 s (64 k-points) on one H100 GPU.", "r²SCAN+rVV10 single point with band energies, 3 runs (32 atoms, cell with vacuum): from 56 s (56 k-points, bands at 16 k-points) to 4.1 min (40 k-points, bands at 14 k-points) on 16 vCPUs, summing to 7.5 min.", "Together these used 9.0 vCPU-hours and 23 s of an H100.", "These runs were for 5 cuts of its faces together."]}}